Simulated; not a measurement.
{"formula": "V2MnCo", "space_group": "P4/mmm", "property": "magnetic ground state among collinear orders", "method": {"name": "r²SCAN", "program": "dft", "known_error": "On metals of V to Ni other than oxides and halides in our tests, it told rightly whether a magnet has a net moment or is an antiferromagnet in 82 of 96, made strong magnets' net moments 14% too large on average, and gave moments to 13 of 22 that have no magnetic order. Its competing phases and elements may have used any of our builds. Put on one zero, their energies agreed within 0.13 meV per atom in nine of ten, but about one magnetic run in fifty ended in another state."}, "notes": ["The moments are spins alone, and a site's is that within a sphere whose radius is about 0.4 of its atom's shortest bond.", "The polarisation is averaged over about 0.1 eV.", "Moments that are too large can reverse the polarisation's sign, as they do in iron.", "r²SCAN puts the magnetic metals Cr, Fe and Co too low in energy beside many of their compounds, so one that has been made can seem unstable, most of all where that element is among its competing phases.", "In our tests r²SCAN made most magnetic metals' net moments too large, a few by over half. A weak moment can be several times too large, and even a large one may not be real."], "caution": "Some of these results are doubtful; see the notes after them.", "values": {"magnetic_order": "ferrimagnetic", "kind_of_order_is_decided_in_this_method": true, "net_moment_μB_per_formula_unit": 1.93, "magnetisation_T": 0.47, "site_moments_μB": {"V": 0.72, "Mn": -1.02, "Co": 1.4}, "spin_polarisation_at_fermi_level_percent": 50, "list_of_orders": [{"order": "the ground state's order (spins opposed in all of the Mn–V pairs at 2.48 Å, none of the Co–Co pairs at 2.89 Å and none at 5.71 Å)", "energy_meV_per_magnetic_atom": 0}, {"order": "spins opposed in all of the Co–Co pairs at 2.89 Å and none at 5.71 Å (no moment on V and 0.1 μB on Mn)", "energy_meV_per_magnetic_atom": 25}, {"order": "spins opposed in all of the Co–Co pairs at 2.89 Å and all at 5.71 Å (no moment on V and no moment on Mn)", "energy_meV_per_magnetic_atom": 25}]}, "structure": {"cell": {"a": 2.889, "c": 5.707}, "sites": [["V", "2g", 0, 0, 0.2471], ["Mn", "1c", 0.5, 0.5, 0], ["Co", "1d", 0.5, 0.5, 0.5]], "relaxed_in": "r²SCAN", "starting_structure": "a calculated one from the Alexandria database"}, "ground_state": {"method": "r²SCAN", "program": "dft", "energy_above_hull_meV_per_atom": 60}, "notes_on_the_results": {"notes": ["By their coarse meshes of k-points, the list's energies can be several meV off.", "Spins are opposed in all of the Mn–V pairs at 2.48 Å and in none of the Co–V pairs at 2.50 Å.", "This is the lowest state found from 24 collinear starts. The list's distances and energies, per V or Mn or Co atom, are from rougher runs with fewer k-points, on the structure relaxed from parallel spins. Some spins of a parallel start turned over by themselves, so there is no relaxed parallel state to compare with. The list leaves out further states, from +27 up."]}}